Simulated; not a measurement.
{"material": "amorphous SiO₂/largely crystalline HfO₂ with an oxide layer of Al, at 3.6×10¹⁴ cations/cm²", "family": "thinner and thicker dipole layers between amorphous silica and largely crystalline hafnia", "design": {"dopant": "Al", "codopant": null, "share": 50, "cations": 4}, "added_cations_1e14_per_cm2": {"Al": 3.63}, "method": "Learned potentials made this structure. NEP89 quenched the two films, and PET-MAD relaxed them, and then, with every mass set to 25 u, melted the middle of the stack at 5000 K, held it at 3200 K for 4.5 ps, cooled it to 1400 K in 9 ps and then to 100 K, and relaxed it. r²SCAN at 500 eV (PAW, Γ point, dipole correction) then relaxed it for up to 12 steps, towards 0.12 eV/Å. Atoms tagged 0 stayed where the potentials put them, and those tagged 2 moved as one body. The undoped stacks' and crystalline oxides' values were calculated beforehand in the DFT code, with the same PAW files. A threshold shift is the vacuum step of a blank, which is the same stack with a layer of HfO₂, less this stack's. The blank's layer has as many cations as this one. What HSE06 adds to the blank is taken from a blank with eight. No cell was tested for whether bonds still join the silica to the hafnia.", "check_against_measurements": "At this dose the method failed its check. With La, Al and Y, mean shifts from the blank were 0.165 V off, where predicting no shift gives 0.166, though the three came out in the measured order. From the stack with no layer, which wasn't the check's zero, they were 0.05 V off. The measured values were interpolated or scaled from other doses, and the other elements and quantities are unchecked at this one. Measured with Al alone, in other stacks: +40 mV for each 10¹⁴/cm² (Suarez-Segovia et al., IEEE Electron Device Letters), and +0.12 V for 0.56 nm of its oxide (Zheng et al., IEEE Transactions on Electron Devices, 2022).", "limits": "There is no silicon channel, gate metal or fixed charge, and the layer was put at the interface by hand. The potentials have no explicit long-range electrostatics. PET-MAD's energies favour large dipoles more than r²SCAN's do, so it probably exaggerates differences between layers. The slab's free faces can set its gap. The melt's height is fixed by an assumed volume for each oxide, which the added thickness mostly repeats.", "note": "This is one small glass. Its step scatters from glass to glass by 0.6 to 1.2 V, depending on the layer, so only the mean of many is a prediction. A state's shares are as the DFT code divides it among the atoms, and another division would give other shares.", "zero_of_the_shifts": "The blank only adds HfO₂ to HfO₂, which should shift nothing, yet its vacuum step lies 0.21 ± 0.05 V from that of the stack with no layer, for an unknown cause. So the zero of these shifts is unsure by about that much, and those from the blank were mostly more negative than the measured ones.", "threshold_shift_of_all_cells_V": {"mean": 0.254, "standard_error": 0.081, "cells": 128, "mean_from_the_stack_with_no_layer": 0.468}, "r2SCAN": {"vacuum_step_hafnia_less_silica_eV": -1.127, "slab_gap_eV": 4.044, "highest_filled_state_shares": {"Si": 0.03, "O": 0.96, "Hf": 0.01, "Al": 0.01}, "lowest_empty_state_shares": {"Si": 0.0, "O": 0.38, "Hf": 0.62, "Al": 0.0}, "threshold_shift_V": -0.275, "largest_force_left_eV_per_angstrom": 0.513, "dopants": {"Al": {"effective_coordination_number": 3.92, "oxygen_bond_angstrom": 1.782, "share_of_its_oxygens_on_Si": 0.36, "share_of_its_oxygens_on_Hf": 0.64}}, "Si_O_Si_bridges": 42, "oxygens_on_one_Si": 11, "O_O_bonds": 0}, "structure_from_the_learned_potentials": {"cell_angstrom": [10.5, 10.5, 27.0], "elements": "Si O O Si Si Si Si O O Si Si O Si O O O O O O Si O O Si O O O O Si O Si O Si O O O O O O Si O O O Si O Si O Si Si O Si O Si Si O O Si O O O O O O O Si O Si O O O O O O O O O Hf Hf Hf O O O Hf O Hf O Hf O Hf Hf Hf O O O Hf O O Hf Hf O O Hf Hf O O O Hf O O Hf O O Hf O O O O O Hf Hf O O Hf O O Hf O O Hf Hf O O O O O O O O O O O Hf O O O O Al Al O O Al O Al O O", "tags": "0001100000110101011101100110010111110111010011111000110111100100101010101212122222122221221121121121212111221112112121221122122221112112112111221111111111", "positions_angstrom": [[0.76, 0.581, 5.698], [4.452, 4.374, 7.864], [8.65, 3.185, 6.587], [4.043, 4.226, 13.705], [9.731, 4.191, 10.399], [4.683, 7.5, 6.398], [5.706, 1.906, 5.791], [0.191, 9.733, 6.405], [2.17, 0.05, 5.046], [8.631, 1.666, 5.998], [7.213, 5.841, 10.429], [4.404, 7.794, 10.277], [9.533, 9.768, 7.547], [0.605, 6.338, 12.879], [4.379, 6.017, 5.785], [0.704, 4.494, 11.035], [1.183, 1.844, 6.623], [1.482, 0.313, 10.477], [8.652, 5.3, 10.954], [8.745, 1.585, 11.832], [5.341, 3.475, 5.526], [5.845, 10.398, 9.197], [5.296, 3.476, 11.03], [3.704, 10.429, 7.301], [3.813, 7.754, 7.753], [5.704, 1.889, 10.976], [5.051, 6.567, 17.333], [9.352, 4.511, 7.191], [2.787, 3.875, 5.887], [3.856, 8.391, 14.078], [4.206, 8.718, 5.407], [0.996, 4.808, 12.654], [10.206, 9.673, 9.062], [10.419, 3.924, 13.466], [9.684, 0.585, 12.659], [7.877, 0.566, 10.872], [7.197, 1.58, 5.248], [5.812, 9.62, 11.603], [3.256, 4.341, 8.981], [6.31, 4.485, 10.257], [8.646, 0.603, 7.24], [3.833, 3.623, 10.295], [1.56, 3.396, 6.835], [2.054, 3.38, 8.38], [3.239, 7.43, 9.232], [7.641, 8.549, 18.182], [5.409, 8.026, 11.537], [2.784, 1.138, 10.77], [1.931, 8.334, 9.575], [7.62, 7.162, 7.546], [9.89, 1.242, 5.005], [4.726, 0.668, 8.331], [6.305, 0.381, 10.698], [3.075, 1.641, 12.191], [8.622, 8.436, 7.543], [0.819, 9.336, 10.206], [7.221, 6.667, 9.024], [3.663, 1.188, 9.459], [5.124, 4.05, 12.498], [9.582, 4.357, 8.787], [0.354, 4.46, 6.556], [0.414, 8.788, 11.711], [4.675, 0.869, 5.071], [4.265, 4.461, 6.24], [9.403, 2.65, 10.786], [3.661, 10.243, 5.675], [2.803, 5.864, 9.286], [8.454, 5.859, 6.962], [4.635, 7.64, 12.871], [5.608, 1.663, 7.408], [7.904, 2.445, 12.919], [6.298, 7.531, 6.659], [2.406, 8.178, 17.526], [6.524, 1.654, 21.993], [6.797, 10.416, 16.597], [5.086, 1.653, 20.467], [5.918, 1.826, 16.665], [10.342, 5.148, 20.463], [6.199, 10.402, 20.18], [8.969, 5.147, 21.931], [3.673, 6.908, 19.988], [10.336, 1.652, 20.464], [2.546, 7.514, 14.415], [5.084, 8.654, 20.473], [3.671, 10.406, 19.985], [7.672, 10.401, 21.565], [8.931, 3.392, 19.98], [0.698, 8.61, 16.444], [7.674, 6.9, 21.565], [7.675, 3.397, 21.563], [4.066, 2.816, 14.513], [4.844, 8.606, 15.304], [3.713, 8.658, 21.945], [8.702, 3.555, 14.348], [4.754, 8.977, 18.344], [8.925, 6.902, 19.98], [3.363, 10.431, 17.748], [8.421, 10.456, 17.91], [1.272, 8.653, 21.992], [9.994, 5.136, 18.373], [2.422, 6.902, 21.57], [8.769, 3.482, 17.883], [6.208, 3.401, 20.172], [4.234, 0.716, 16.056], [9.67, 3.002, 16.115], [0.529, 1.424, 16.501], [0.958, 3.4, 20.172], [6.53, 5.149, 21.993], [3.32, 3.42, 17.993], [4.696, 1.552, 18.378], [1.853, 10.297, 16.365], [2.424, 3.4, 21.566], [4.712, 5.305, 14.697], [10.209, 8.481, 18.271], [0.951, 6.902, 20.179], [9.813, 7.087, 16.018], [0.949, 10.403, 20.179], [8.801, 6.823, 17.822], [2.42, 10.404, 21.569], [8.965, 8.652, 21.935], [7.021, 3.225, 15.666], [6.008, 8.472, 16.853], [3.715, 1.653, 21.941], [3.68, 3.399, 19.984], [6.153, 5.214, 16.056], [6.2, 6.903, 20.182], [1.278, 5.15, 21.992], [10.336, 8.653, 20.465], [5.091, 5.15, 20.468], [9.766, 10.308, 16.426], [5.027, 3.748, 17.102], [0.421, 8.986, 14.321], [8.921, 10.403, 19.978], [2.711, 5.238, 18.03], [2.131, 1.853, 17.726], [6.525, 8.652, 21.995], [1.32, 1.815, 14.746], [7.46, 1.855, 18.037], [1.272, 1.656, 21.994], [9.994, 1.65, 18.359], [3.05, 1.119, 14.312], [2.559, 4.54, 13.078], [3.718, 5.151, 21.937], [8.965, 1.647, 21.938], [8.485, 8.292, 13.551], [9.703, 9.424, 13.104], [3.428, 6.846, 18.054], [7.946, 5.367, 14.464], [3.286, 9.797, 13.501], [8.508, 7.039, 14.719], [7.549, 5.097, 17.694], [1.25, 7.845, 13.284], [7.277, 7.092, 16.061], [6.624, 6.96, 11.434]]}, "structure_after_r2SCAN": {"cell_angstrom": [10.5, 10.5, 27.0], "elements": "Si O O Si Si Si Si O O Si Si O Si O O O O O O Si O O Si O O O O Si O Si O Si O O O O O O Si O O O Si O Si O Si Si O Si O Si Si O O Si O O O O O O O Si O Si O O O O O O O O O Hf Hf Hf O O O Hf O Hf O Hf O Hf Hf Hf O O O Hf O O Hf Hf O O Hf Hf O O O Hf O O Hf O O Hf O O O O O Hf Hf O O Hf O O Hf O O Hf Hf O O O O O O O O O O O Hf O O O O Al Al O O Al O Al O O", "tags": "0001100000110101011101100110010111110111010011111000110111100100101010101212122222122221221121121121212111221112112121221122122221112112112111221111111111", "positions_angstrom": [[0.76, 0.581, 5.698], [4.452, 4.374, 7.864], [8.65, 3.185, 6.587], [3.894, 4.243, 13.687], [9.677, 4.276, 10.394], [4.683, 7.5, 6.398], [5.706, 1.906, 5.791], [0.191, 9.733, 6.405], [2.17, 0.05, 5.046], [8.631, 1.666, 5.998], [7.13, 5.904, 10.441], [4.373, 7.854, 10.189], [9.533, 9.768, 7.547], [1.114, 6.71, 12.481], [4.379, 6.017, 5.785], [0.65, 4.594, 10.991], [1.183, 1.844, 6.623], [1.474, 0.423, 10.385], [8.589, 5.387, 10.94], [8.664, 1.753, 11.864], [5.341, 3.475, 5.526], [5.848, 10.428, 9.224], [5.236, 3.503, 11.054], [3.704, 10.429, 7.301], [3.813, 7.754, 7.753], [5.652, 1.925, 10.984], [4.726, 7.131, 16.988], [9.352, 4.511, 7.191], [2.787, 3.875, 5.887], [3.678, 8.487, 13.957], [4.206, 8.718, 5.407], [1.001, 5.117, 12.536], [10.174, 9.76, 9.036], [10.206, 4.627, 13.397], [9.659, 0.84, 12.706], [7.805, 0.62, 11.015], [7.197, 1.58, 5.248], [5.665, 9.659, 11.626], [3.237, 4.37, 8.968], [6.243, 4.536, 10.307], [8.646, 0.603, 7.24], [3.781, 3.663, 10.305], [1.56, 3.396, 6.835], [2.054, 3.38, 8.38], [3.181, 7.463, 9.204], [7.332, 9.093, 17.904], [5.268, 8.063, 11.512], [2.768, 1.233, 10.724], [1.892, 8.4, 9.543], [7.62, 7.162, 7.546], [9.89, 1.242, 5.005], [4.726, 0.668, 8.331], [6.244, 0.408, 10.746], [3.074, 1.662, 12.174], [8.622, 8.436, 7.543], [0.8, 9.446, 10.147], [7.183, 6.695, 9.024], [3.68, 1.238, 9.438], [5.028, 3.998, 12.546], [9.582, 4.357, 8.787], [0.354, 4.46, 6.556], [0.291, 9.012, 11.619], [4.675, 0.869, 5.071], [4.265, 4.461, 6.24], [9.323, 2.742, 10.763], [3.661, 10.243, 5.675], [2.755, 5.892, 9.25], [8.454, 5.859, 6.962], [4.317, 7.647, 12.724], [5.608, 1.663, 7.408], [7.82, 2.711, 12.864], [6.298, 7.531, 6.659], [2.116, 8.76, 17.413], [6.199, 2.149, 21.701], [6.646, 10.95, 16.235], [4.761, 2.148, 20.175], [5.596, 2.266, 16.397], [10.016, 5.643, 20.171], [5.873, 10.897, 19.888], [8.644, 5.642, 21.639], [3.347, 7.403, 19.696], [10.011, 2.147, 20.172], [2.418, 7.74, 14.643], [4.758, 9.149, 20.181], [3.345, 10.901, 19.692], [7.346, 10.896, 21.273], [8.605, 3.888, 19.688], [0.435, 9.032, 16.214], [7.349, 7.396, 21.273], [7.349, 3.893, 21.271], [3.958, 2.867, 14.613], [4.906, 9.03, 14.784], [3.388, 9.153, 21.653], [8.474, 4.065, 14.152], [4.494, 9.463, 18.072], [8.599, 7.398, 19.688], [3.029, 10.845, 17.54], [8.19, 10.956, 17.613], [0.947, 9.148, 21.7], [9.662, 5.607, 18.082], [2.096, 7.398, 21.277], [8.408, 3.938, 17.576], [5.882, 3.896, 19.88], [4.086, 0.762, 15.895], [9.469, 3.487, 15.848], [0.277, 1.901, 16.165], [0.632, 3.895, 19.88], [6.204, 5.644, 21.701], [3.025, 3.917, 17.69], [4.364, 2.025, 18.07], [1.64, 10.727, 15.955], [2.098, 3.896, 21.274], [4.451, 5.462, 14.562], [9.892, 8.989, 18.013], [0.625, 7.398, 19.887], [9.538, 7.507, 15.814], [0.623, 10.899, 19.886], [8.474, 7.307, 17.581], [2.094, 10.899, 21.277], [8.64, 9.148, 21.643], [6.872, 3.716, 15.587], [5.746, 9.083, 16.554], [3.389, 2.148, 21.649], [3.354, 3.894, 19.692], [5.887, 5.72, 15.895], [5.874, 7.399, 19.889], [0.952, 5.645, 21.7], [10.01, 9.148, 20.173], [4.765, 5.645, 20.176], [9.572, 10.753, 16.133], [4.808, 4.248, 16.984], [0.241, 9.182, 14.153], [8.595, 10.898, 19.686], [2.435, 5.739, 17.721], [1.858, 2.305, 17.39], [6.2, 9.147, 21.703], [1.21, 2.242, 14.452], [7.134, 2.305, 17.811], [0.947, 2.151, 21.702], [9.696, 2.123, 18.042], [2.773, 1.152, 14.242], [2.426, 4.48, 13.04], [3.393, 5.647, 21.645], [8.639, 2.142, 21.646], [8.264, 8.627, 13.296], [9.586, 9.633, 12.904], [3.135, 7.355, 17.77], [7.604, 5.833, 14.285], [2.745, 9.704, 13.228], [8.22, 7.474, 14.541], [7.213, 5.603, 17.535], [1.365, 8.254, 13.194], [7.017, 7.601, 15.882], [6.496, 7.002, 11.449]]}, "run_times": ["melt and quench of 2 cells with the learned potential PET-MAD, 64 runs (154 atoms): 1,910 to 7,190 s each on 4 vCPUs (AMD EPYC, Intel Xeon).", "r²SCAN relaxation, 128 runs (154 atoms): 103 to 840 s each on 16 vCPUs (AMD EPYC, Intel Xeon).", "HSE06 single point, 4 runs (154 atoms): 361 to 595 s each on 16 vCPUs (AMD EPYC)."]}